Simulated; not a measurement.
{"formula": "LaMgGa", "space_group": "P-62m", "property": "surface energy and work function", "of": {"face": "(1 0 -1 0)", "termination": "La, with Ga at 0.59 Å beneath it as cut"}, "method": {"name": "r²SCAN on a slab", "program": "dft", "known_error": "In our r²SCAN tests, work functions were 0.2 eV too low on average and up to 0.7 (37 faces of 16 crystals), and five elements' mean surface energies within 21% of measurement; compounds' are untested."}, "notes": ["The surface stress is rough: in our test on one face of a metal, it went from 0.8 to 1.9 N/m with the mesh and the thickness.", "The cut breaks 11.4 La–Ga (3.24 Å), 11.4 La–La (3.92 Å), 11.4 La–Mg (3.44 Å) and 5.7 Mg–Ga (2.94 Å) bonds per nm², for the two new faces together.", "The slab is bare and stoichiometric. A learned potential (PET-OMat) chose its cut and starting positions, from which r²SCAN relaxed it. A reconstruction may have been missed, and no other thickness was tried."], "values": {"surface_energy_J_per_m2": 1.12, "work_function_eV": 2.71, "tensile_surface_stress_averaged_over_directions_N_per_m": 1.0, "outer_atoms_move_out_from_slab_middle_A": {"La": -0.12}}, "structure": {"cell": {"a": 7.582, "c": 4.63}, "sites": [["La", "3f", 0.4234, 0, 0], ["Mg", "3g", 0.7589, 0, 0.5], ["Ga", "1a", 0, 0, 0], ["Ga", "2d", "1/3", "2/3", 0.5]], "relaxed_in": "r²SCAN", "starting_structure": "a measured one from the Crystallography Open Database", "slab": {"atoms": 18, "thickness_A": 13.1, "surface_cell": {"a": 4.63, "b": 7.58, "gamma": 90.0}}}, "ground_state": {"method": "r²SCAN", "program": "dft", "energy_above_hull_meV_per_atom": 0, "magnetic_order": "none"}, "run_times": {"this_property": ["The learned potential PET-OMat, first guess at the structure, which DFT may not use (9 atoms): 13 s on 4 vCPUs (AMD EPYC).", "The learned potential PET-OMat, screening and relaxations of candidate slabs, 3 runs (at most 112 atoms): from 20 s (1 face) to 3.5 min (11 faces) on 16 vCPUs, summing to 4.4 min.", "r²SCAN relaxation in a fixed cell, 3 runs (cell with vacuum): from 37 s (18 atoms, 40 k-points, 4 steps) to 93 s (36 atoms, 25 k-points, 5 steps) on 16 vCPUs (AMD EPYC), summing to 2.8 min.", "r²SCAN single point, 3 runs (cell with vacuum): from 39 s (27 atoms, 64 k-points) to 86 s (36 atoms, 49 k-points) on 16 vCPUs (AMD EPYC), summing to 2.9 min.", "r²SCAN single point, 3 runs (9 atoms): from 36 s (896 k-points) to 2.5 min (1,127 k-points) on 4 vCPUs (AMD EPYC), summing to 5.0 min.", "Together these used 3.1 vCPU-hours.", "These runs were for 3 cuts of its faces together."]}}